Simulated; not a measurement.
{"formula": "Y5RuAu2", "space_group": "Pbam", "property": "relaxed structure and formation energy", "method": {"name": "r²SCAN", "program": "our DFT code", "known_error": "On alloys and other crystals with few anions or none in our tests, it missed measured formation enthalpies by 0.05 eV per atom and volumes by 1.5% on average. Its competing phases and elements may have used any of our builds. Put on one zero, their energies agreed within 0.13 meV per atom in nine of ten, but about one magnetic run in fifty ended in another state."}, "notes": ["A learned potential took the relaxation's first steps, and DFT finished it. No distortion of lower symmetry was looked for, except any that an order of spins or orbitals brings, so the crystal may be unstable against one.", "The values with spin–orbit coupling rest on a further run, with no atom moved. All the others leave it out. In our tests on six compounds, our DFT code and VASP differed by 0.01 eV per atom on average in the coupling's effect on the formation energy.", "The hull is built from a list of measured and predicted phases of these elements, in the same method. Most of those were relaxed by a learned potential and then loosely by DFT, which in a few left the potential's cell as it was.", "In our tests the cohesive energies of 22 transition metals missed by 0.4 eV per atom on average, and a compound carries its elements' errors in proportion.", "The states at the Fermi level are averaged over about 0.1 eV.", "A label such as Y1 counts that element's sites, in the structure's order.", "The formation energy is relative to hcp Y (ferromagnetic in r²SCAN, unlike the real metal; the moments lower that metal by about 40 meV per Y atom), hcp Ru and fcc Au.", "Our list of phases has no other structure of this formula, so none was compared."], "structure": {"cell": {"a": 7.374, "b": 11.691, "c": 4.664}, "sites": [["Y", "2a", 0, 0, 0], ["Y", "4g", 0.1533, 0.2971, 0], ["Y", "4h", 0.1798, 0.5853, 0.5], ["Ru", "2c", 0, 0.5, 0], ["Au", "4h", 0.0656, 0.8373, 0.5]], "relaxed_in": "r²SCAN", "before_relaxation": {"source": "a calculated one from the Alexandria database", "space_group": "Pbam", "cell": {"a": 7.346, "b": 11.744, "c": 4.715}, "sites": [["Y", "2a", 0, 0, 0], ["Y", "4g", 0.1525, 0.2947, 0], ["Y", "4h", 0.1801, 0.5847, 0.5], ["Ru", "2c", 0, 0.5, 0], ["Au", "4h", 0.0689, 0.8371, 0.5]]}}, "values": {"formation_energy_eV_per_atom": -0.623, "energy_above_hull_meV_per_atom": 10, "cohesive_energy_eV_per_atom": 4.84, "band_gap_eV": 0.0, "states_at_fermi_level_per_eV_per_atom": 0.72, "unenhanced_sommerfeld_coefficient_mJ_per_K2_per_mol_of_atoms": 1.7, "density_g_per_cm3": 7.76, "volume_Å3_per_atom": 25.13, "magnetic_order": "none", "formation_energy_with_spin_orbit_eV_per_atom": -0.647, "band_gap_with_spin_orbit_eV": 0.0, "states_at_fermi_level_with_spin_orbit_per_eV_per_atom": 0.73, "dimensions_of_bonding": 3, "is_polar": false, "nearest_neighbours_Å": {"Y–Ru": 2.63, "Y–Au": 2.99}, "neighbours": {"Y1": "4 Au at 3.05 Å, 8 Y (4 at 3.47, 2 at 3.49 and 2 at 3.65 Å) and 2 Ru at 3.69 Å", "Y2": "1 Ru at 2.63 Å, 4 Au (2 at 3.16 and 2 at 3.24 Å) and 6 Y at 3.49 to 3.66 Å", "Y3": "2 Ru at 2.86 Å, 3 Au (1 at 2.99, 1 at 3.06 and 1 at 3.45 Å) and 7 Y at 3.32 to 3.66 Å", "Ru": "8 Y (2 at 2.63, 4 at 2.86 and 2 at 3.69 Å)", "Au": "9 Y at 2.99 to 3.45 Å"}, "shortest_distances_of_other_pairs_Å": {"Au–Au": 3.93}, "lowest_mixture_of_other_formulas": [{"formula": "Y5Ru2", "space_group": "C2/c", "share_of_atoms": 0.438, "formation_energy_eV_per_atom": -0.323, "structure_is_from": "the Materials Project"}, {"formula": "YAu", "space_group": "Cmcm", "share_of_atoms": 0.375, "formation_energy_eV_per_atom": -0.957, "structure_is_from": "the Materials Project"}, {"formula": "Y2Au", "space_group": "Pnma", "share_of_atoms": 0.188, "formation_energy_eV_per_atom": -0.709, "structure_is_from": "the Materials Project"}], "energy_above_that_mixture_meV_per_atom": 10}, "notes_on_the_results": {"notes": ["No lower state came from starting with parallel or opposed spins."]}, "run_times": {"relaxation_and_ground_state": ["The learned potential PET-MAD, first guess at the structure, which DFT may not use (16 atoms): 14 s on 4 vCPUs (Intel Xeon).", "Our DFT code, r²SCAN single point, 2 runs (16 atoms): 20 s (24 k-points, spin-polarised) and 20 s (96 k-points, light settings) on 4 vCPUs.", "Our DFT code, r²SCAN single point, 10 runs: from 10 s (16 atoms, 96 k-points, spin-polarised, light settings) to 35 s (32 atoms, 48 k-points, spin-polarised, light settings) on 16 vCPUs (AMD EPYC), summing to 2.7 min.", "Our DFT code, r²SCAN relaxation (16 atoms, 96 k-points, 5 steps): 24 s on 16 vCPUs (Intel Xeon).", "Our DFT code, r²SCAN single point with band energies (16 atoms, 126 k-points, bands at 102 k-points): 19 s on 16 vCPUs (AMD EPYC).", "Our DFT code, r²SCAN single point with density of states (16 atoms, 72 k-points, 576-point k-mesh for the density of states): 56 s on 16 vCPUs (Intel Xeon).", "Our DFT code, r²SCAN+SOC single point with density of states (16 atoms, 72 k-points, 576-point k-mesh for the density of states): 69 s on 16 vCPUs (AMD EPYC).", "Together these used 92 vCPU-minutes."]}}